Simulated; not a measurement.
{"formula": "Ti3Ir2Pt", "space_group": "Cmmm", "property": "electric field gradients and quadrupole couplings", "method": {"name": "r²SCAN", "program": "dft", "known_error": "These runs use the DFT code's usual PAW data, as the ground state did."}, "notes": ["The gradients are for atoms at rest. Vzz is the tensor's principal value of largest size. A coupling is the size of eQVzz/h, for the isotope's tabulated quadrupole moment Q (Stone, IAEA, INDC(NDS)-0833, 2021). A site's number counts its element's sites in the structure's order.", "Spin–orbit coupling is left out, which can move the gradients at and beside Ir and Pt. In our tests it moved some heavy elements' by next to nothing, and Bi's in Bi₂Se₃ by over half.", "We haven't compared a gradient at Pt with measurement, so the known error doesn't cover it.", "The gradients are those of the magnetic state, whose order, uneven filling of the orbitals or slight distortion can give a site a gradient or an asymmetry that the structure's symmetry forbids. Where it makes a site's atoms differ, the largest is given. An NQR line leaves out the hyperfine field of that order, which would split it."], "caution": "Some of these results are doubtful; see the notes after them.", "values": {"sites": {"Ti1": {"Vzz_1e21_V_per_m2": 0.63, "asymmetry": 0.13, "isotope": "49Ti", "quadrupole_coupling_size_MHz": 3.78, "highest_NQR_line_MHz": 0.808}, "Ti2": {"Vzz_1e21_V_per_m2": -0.34, "asymmetry": 0.48, "isotope": "49Ti", "quadrupole_coupling_size_MHz": 2.02, "highest_NQR_line_MHz": 0.424}, "Ir": {"Vzz_1e21_V_per_m2": 7.27, "asymmetry": 0.02, "Vzz_axis": "along c", "isotope": "191Ir", "quadrupole_coupling_size_MHz": 143, "highest_NQR_line_MHz": 71.7}, "Pt": {"Vzz_1e21_V_per_m2": 5.99, "asymmetry": 0.09}}}, "structure": {"cell": {"a": 4.078, "b": 12.209, "c": 3.622}, "sites": [["Ti", "2a", 0, 0, 0], ["Ti", "4i", 0, 0.3313, 0], ["Ir", "4j", 0, 0.1658, 0.5], ["Pt", "2c", 0.5, 0, 0.5]], "relaxed_in": "r²SCAN", "starting_structure": "a calculated one from the Alexandria database"}, "ground_state": {"method": "r²SCAN", "program": "dft", "energy_above_hull_meV_per_atom": 38, "magnetic_order": "antiferromagnetic"}, "notes_on_the_results": {"notes": ["By Löwdin's projections in the DFT code, Ir's d orbitals hold 8.02 electrons, and dxy + dx²−y² − (dxz + dyz)/2 − dz² is −0.06, with z along the axis of Vzz. These counts move charge from anions to cations, so they compare only between sites with like neighbours, and to about 0.03 electron. A positive imbalance makes Vzz more positive, but uneven p orbitals, which aren't counted, often outweigh it.", "The gradient at Pt is what is left of large parts that cancel.", "The gradient at Ir is less sure than the known error says.", "At Ti1, Ti2 and Pt, a coarser mesh of k-points may change the gradient by up to a quarter, or by 0.04 × 10²¹ V/m² where it is small.", "The remaining notes are on the crystal's structure and ground state.", "DFT often gives a metal weak moments that the real one lacks, so this one's may not be real."]}, "run_times": {"this_property": ["r²SCAN single point with electric field gradients (12 atoms, 1,120 k-points, spin-polarised): 2.6 min on 16 vCPUs (Intel Xeon).", "r²SCAN single point with electric field gradients on a coarser k-mesh as a check (12 atoms, 480 k-points, spin-polarised): 1.9 min on 4 vCPUs (Intel Xeon).", "r²SCAN single point (12 atoms, 480 k-points, spin-polarised): 29 s on 16 vCPUs (AMD EPYC).", "Together these used 58 vCPU-minutes."]}}